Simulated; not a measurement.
{"material": "amorphous Ga₃₉In₃₉Zn₂₂ oxide", "nominal_atomic_percent": {"Ga": 16.32, "In": 16.32, "O": 58.16, "Zn": 9.21}, "how_its_cells_were_made": "The learned potential PET-MAD-S 1.6 cooled 6 melts of about 98 atoms (starting temperature 3200 to 3900 K) at 73 to 210 K/ps, with its pressure corrected to DFT's, to 45% of their starting temperature, and then to 300 K in a few ps. VASP, in r²SCAN+rVV10 without spin, then relaxed each glass's atoms and volume at 0 K. Springs kept the hot anions from pairing. So fast a quench leaves more disorder than a real glass has, and the composition may really crystallise or unmix.", "cell": "Number 2 of 6. One cell's values scatter about the glass's.", "atoms_in_the_cell": {"Ga": 16, "In": 16, "O": 57, "Zn": 9}, "structure": {"method": "A learned potential's quench, last relaxed in r²SCAN+rVV10 by our DFT code.", "cubic_cell_side_angstrom": 10.71, "positions_angstrom": {"Ga": [[2.29, 9.19, 1.69], [7.49, 4.48, 3.39], [7.05, 7.74, 3.15], [3.77, 3.34, 9.54], [0.76, 7.28, 2.96], [9.87, 6.07, 4.84], [4.07, 7.06, 3.53], [6.15, 4.53, 8.59], [4.14, 10.04, 7.03], [2.37, 5.45, 5.37], [9.41, 9.43, 3.14], [10.21, 4.55, 2.15], [10.55, 8.75, 10.01], [9.22, 0.74, 8.6], [0.85, 9.42, 7.15], [1.84, 10.32, 4.49]], "In": [[4.53, 5.84, 0.58], [1.32, 0.97, 9.36], [7.87, 6.29, 0.5], [7.57, 9.49, 6.18], [0.74, 3.84, 7.7], [3.72, 2.35, 6.61], [9.3, 6.67, 8.32], [6.99, 6.28, 6.19], [4.86, 0.14, 4.2], [3.77, 6.43, 7.67], [4.05, 0.91, 1.29], [4.76, 3.62, 3.64], [8.81, 3.5, 9.79], [9.82, 1.28, 5.47], [6.25, 1.11, 9.07], [1.35, 6.07, 10.4]], "O": [[10.29, 2.35, 8.86], [0.56, 3.11, 2.43], [8.0, 8.83, 2.02], [5.21, 2.09, 5.08], [5.29, 8.28, 2.93], [2.21, 10.05, 8.35], [7.76, 0.37, 7.56], [10.54, 0.27, 7.24], [10.66, 5.14, 9.15], [0.95, 5.88, 4.33], [0.54, 9.29, 2.54], [2.31, 2.54, 8.37], [3.07, 10.29, 3.09], [7.16, 6.06, 2.44], [4.28, 5.44, 2.61], [4.76, 0.89, 7.71], [2.63, 4.31, 10.71], [4.34, 4.02, 7.85], [6.56, 3.18, 2.56], [9.78, 7.52, 3.69], [9.05, 10.08, 4.83], [5.79, 6.18, 7.83], [1.42, 8.33, 0.11], [3.45, 2.42, 2.57], [0.71, 0.99, 4.05], [6.48, 4.64, 4.99], [0.47, 6.0, 1.58], [1.35, 8.89, 5.51], [8.06, 1.55, 10.08], [8.11, 2.08, 4.71], [3.12, 0.35, 5.72], [6.59, 9.94, 10.2], [7.85, 5.29, 9.27], [9.28, 4.69, 3.73], [3.76, 9.61, 0.58], [4.41, 8.52, 8.08], [7.7, 7.99, 7.67], [9.09, 0.51, 2.16], [1.94, 5.58, 7.15], [7.38, 7.76, 4.91], [2.96, 3.72, 5.02], [7.02, 3.04, 7.93], [9.09, 5.77, 6.43], [0.24, 3.07, 5.88], [9.26, 7.5, 10.31], [6.01, 7.3, 0.1], [5.86, 0.34, 2.36], [1.71, 1.12, 0.7], [5.37, 4.31, 10.25], [3.26, 6.71, 9.76], [8.87, 4.39, 0.94], [3.83, 6.59, 5.3], [4.49, 1.77, 10.2], [2.56, 7.57, 2.59], [10.1, 10.5, 10.0], [5.51, 9.68, 5.75], [0.14, 8.13, 8.25]], "Zn": [[5.7, 9.13, 1.1], [0.23, 1.07, 2.05], [1.36, 2.87, 4.25], [3.12, 8.78, 9.62], [2.15, 3.09, 1.34], [6.3, 8.26, 9.03], [6.89, 2.74, 6.01], [8.15, 10.56, 0.56], [7.49, 1.49, 2.93]]}}, "density": {"method": "The volume that VASP's r²SCAN+rVV10 gave after the learned potential's quench.", "known_error": "It was 4% from the measured density (root mean square) in 45 oxide glasses and dense films.", "g_per_cm3": 6.02}, "thermal_conductivity": {"method": "Calculated by the harmonic theory of Allen and Feldman, in r²SCAN+rVV10 without spin, by our plane-wave PAW DFT code. That relaxed the cell's atoms again at its volume, to 0.003 eV/Å, and found its force constants by perturbation theory, at 500 eV and Γ. They were interpolated to 4×4×4 wavevectors, with the long-ranged forces of the Born charges. A mode's diffusivity sums its couplings to the others by the heat flux, and we gave that sum's delta function a Gaussian's standard deviation of 1 meV, which is four spacings of the lower half of the modes. The modes have Bose–Einstein statistics, and the structure is frozen at every temperature. Anharmonicity, the long free paths of sound waves, any electrons' heat and a film's interfaces are left out.", "known_error": "It usually reads low, and it failed its check on films. For about 55 bulk oxide glasses at room temperature, it gave a median 0.8 of the measured value, and 0.65 to 1.1 for eight in ten. About a quarter of those were measured as diffusivities, which we multiplied by our own heat capacities. For 19 oxide and nitride films the median was 0.8 too, but that range was 0.5 to 1.6, and it predicted the changes between one laboratory's films no better than assuming none. In–Zn and In–Ga–Zn oxides read 0.45 to 0.75, and no oxide of Hf or Zr could be checked. Other temperatures are nearly unchecked, and the cold values can be much lower still, as Si₃N₄'s was at 100 K.", "cautions": ["Some of these results are doubtful; see the notes after them."], "at_300_k_w_per_m_k": 0.778, "along_x_y_and_z_at_300_k_w_per_m_k": [0.79, 0.743, 0.8], "by_temperature_w_per_m_k": {"100 K": 0.447, "150 K": 0.582, "200 K": 0.673, "250 K": 0.735, "300 K": 0.778, "400 K": 0.829, "500 K": 0.857, "600 K": 0.874}, "notes_on_the_results": {"cautions": ["In this cell, the Bragg reflections are near or over our limit for a glass, so there may be some crystalline order."]}}, "dielectric_response": {"method": "Perturbation theory in r²SCAN+rVV10 by our DFT code, on a shifted 2×2×2 mesh, with the ions' part from the harmonic modes at Γ. One soft mode can dominate that part in a cell.", "known_error": "These weren't themselves checked against measurements. In 356 oxide cells both constants were a median 2% above those of a method in VASP, whose static constant erred by about 25% against measured oxides. That one was 1.6 to 1.8 times too high for five of nine films with much La or Zr, and only 0.4 to 0.6 of the four highest measured constants, those of Nb₂O₅, SrTa₂O₆, LaLuO₃ and a bismuth borate.", "electronic_dielectric_constant": 4.09, "static_dielectric_constant": 14.9, "mean_born_charges_e": {"Ga": 2.89, "In": 3.23, "O": -2.06, "Zn": 2.19}}, "notes_on_the_results": {"remarks": ["1 of the 6 melts showed Bragg peaks at first, and ended amorphous only when cooled again, faster."]}, "run_times": ["r²SCAN+rVV10 relaxation, perturbation theory with a field and Allen–Feldman sums in our DFT code (98 atoms): 622 s on 16 vCPUs (AMD EPYC)."]}